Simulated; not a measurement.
{"material": "A free film of monoclinic (P2₁/c) HfO2 with (001) faces, 6 layers of cations thick, at -1.5% biaxial strain, bare", "series": ["A free film of monoclinic (P2₁/c) HfO2 with (001) faces, 6 layers of cations thick, bare. What changes is the strain.", "A free film of a compound in the phase monoclinic (P2₁/c) with (001) faces, 6 layers of cations thick, at -1.5% biaxial strain, bare. What changes is the compound.", "A free film of HfO2 with faces that come from the fluorite cube's {100}, 6 layers of cations thick, at -1.5% biaxial strain, bare. What changes is the phase and its face."], "method": "Plane-wave PAW DFT in VASP 6.6.1, with static nuclei and a 600 eV cutoff, on a neutral periodic film of Hf12O24 with 14 Å of vacuum and a dipole correction. It was cut from the crystal's r²SCAN+rVV10 structure (indexed on a cell of 5.087, 5.183 and 5.249 Å at 90.0°, 99.3° and 90.0°), with a face of 5.010 × 5.105 Å at 90.0°. Energies are on a 2×2 k-mesh that is shifted off Γ. Levels are on a 2×2 one with Γ, which can miss a band's edge, and so are HSE06's energies, as differences from r²SCAN+rVV10's. One-shot HSE06 is HSE06's energy and levels on r²SCAN+rVV10's orbitals, without self-consistency. There is no vibrational energy, substrate or electrode. The learned potential PET-MAD, with an electrostatic term of ours, relaxed 157 arrangements of a face on 1 cut between the layers of cations, with the inside held, and then 10 whole films. It also relaxed 5 starts made from the forms that like films take at another thickness or strain, in a smaller cell or in a like compound. With steps from PET-MAD, r²SCAN+rVV10 relaxed 1 structure. No larger cell was searched, and no other phase unless this film or a like one fell into it. Every atom was free, with no symmetry. The other functionals' values are single points on that structure and on its crystal's. By our own marks, a film keeps its phase if at most a twentieth of its middle layers' bonds break, as few are new, and as vectors they lie within 0.42 Å of the crystal's on average. A bond that moves by over 1.2 Å counts as broken.", "known_errors": ["r²SCAN+rVV10's bare surface energies, as means over Wulff shapes, against 17 measured on oxides, nearly all by calorimetry on powders: 28% off on average (our mark is 25%), and 7 are too large in size; the changes between them are 79% off (mark 50%), and 37 of 49 go the right way. This missed our marks. The measurements disagree too: monoclinic ZrO2 has 3.45 J/m² by its heat of solution (Radha et al., 2009), and 1.93 by that of adsorbing water (Drazin and Castro, 2015).", "r²SCAN+rVV10's shifts of the outer atoms, against 18 from diffraction on TiO2, Al2O3, MgO and ZnO: 64% off on average (our mark is 40%), and 12 are too large in size; 16 of 18 have the right sign. This missed our marks.", "The crystals' ionisation energies in HSE06, one-shot or self-consistent, against 9 from photoemission on oxides and GaN: 7% off on average (our mark is 10%), and 3 are too large in size; the changes between them are 71% off (mark 50%), and 24 of 27 go the right way. This missed our marks.", "A search with twice the effort, from another seed, found a lower form, by over 0.02 J/m², in 0 of 40 bare films that keep their phase. The largest gain was 0.00 J/m², or 0% of their mean surface energy.", "The records give the forms so found, but a film with no such start may have missed as much.", "In PBEsol, Quantum ESPRESSO's energies for each area differ from VASP's by 1.1% on average, in 82 of our bare films.", "On average over the 348 of our bare HfO2 films that had both, one-shot HSE06 differs from self-consistent HSE06 by 0.3% in the energy for each area, +0.05 eV (+0.6%) in the ionisation energy and +0.13 eV (+2.5%) in the gap.", "Another code, our DFT code, with its own PAW files, puts the polar, antipolar and tetragonal crystals' r²SCAN+rVV10 energies over the monoclinic's within 2.1 meV per cation of VASP's, and within 3.5%."], "thickness_at_the_crystal's_density_nm": 1.58, "r²SCAN+rVV10_phase": "Of the 42 bonds that its middle has as cut, it has broken 0, and it has made 0 new. As vectors they lie 0.14 Å from the crystal's. The coordination there is 6.5. So it keeps its phase.", "energies": {"about": "The film's energy over that of its crystal under the same strain, for the area of its two faces, so it's their mean.", "surface_energy_J_per_m2": {"r²SCAN+rVV10": 1.966, "r²SCAN": 1.697, "PBEsol": 1.637, "LDA": 1.942, "one-shot HSE06": 1.549, "HSE06": 1.545, "spread_as_percent_of_the_main_value": 21}, "the_compound's_usual_phase": "monoclinic (P2₁/c)", "the_film's_energy_over_that_phase's_crystal_meV_per_cation": {"r²SCAN+rVV10": 545.7, "r²SCAN": 478.8, "PBEsol": 457.7, "LDA": 519.6, "one-shot HSE06": 434.4, "HSE06": 432.9}, "its_own_crystal's_part_of_that_meV_per_cation": {"r²SCAN+rVV10": 22.7, "r²SCAN": 27.4, "PBEsol": 22.1, "LDA": 2.8, "one-shot HSE06": 22.1, "HSE06": 21.8}}, "r²SCAN+rVV10_stress": {"about": "The film's stress beyond its crystal's, as the mean of its two faces. It's positive where a face would shrink, and x is along the cell's first axis.", "surface_stress_N_per_m": {"xx": 3.51, "yy": 5.98, "xy": 5.63}, "the_crystal's_own_GPa": {"xx": -6.72, "yy": -7.5, "xy": 0.0}}, "levels_eV": {"the_top's_vacuum_over_the_bottom's": {"r²SCAN+rVV10": 0.0, "r²SCAN": 0.0, "PBEsol": 0.0, "LDA": 0.0, "HSE06": 0.0}, "about_the_edges": "Against the vacuum beside each face. The film's own edges are its last filled and first empty levels, wherever in the film they lie. The crystal's edges are those of the bulk, placed by the mean potential at the middle layers' cations, so they leave out surface states and confinement.", "the_film's_own_edges": {"r²SCAN+rVV10": {"top": {"ionisation_energy": 7.56, "electron_affinity": 3.31}, "bottom": {"ionisation_energy": 7.56, "electron_affinity": 3.31}, "gap": 4.25}, "one-shot HSE06": {"top": {"ionisation_energy": 8.33, "electron_affinity": 2.87}, "bottom": {"ionisation_energy": 8.33, "electron_affinity": 2.87}, "gap": 5.46}, "HSE06": {"top": {"ionisation_energy": 8.28, "electron_affinity": 2.94}, "bottom": {"ionisation_energy": 8.28, "electron_affinity": 2.94}, "gap": 5.34}}, "the_crystal's_edges": {"r²SCAN+rVV10": {"top": {"ionisation_energy": 7.91, "electron_affinity": 3.34}, "bottom": {"ionisation_energy": 7.91, "electron_affinity": 3.34}, "gap": 4.57}, "one-shot HSE06": {"top": {"ionisation_energy": 8.65, "electron_affinity": 2.88}, "bottom": {"ionisation_energy": 8.65, "electron_affinity": 2.88}, "gap": 5.77}, "HSE06": {"top": {"ionisation_energy": 8.64, "electron_affinity": 2.96}, "bottom": {"ionisation_energy": 8.63, "electron_affinity": 2.96}, "gap": 5.67}}}, "r²SCAN+rVV10_structure": {"about": "Coordinations are Hoppe's effective ones, with their weighted bond lengths. An anion's charge is Bader's, with its hydrogens'. A face's anions are those down to 1.2 Å under its outer layer of cations.", "space_group_within_0.05_A": "P-1", "its_cut_leaves_two_like_faces": true, "the_crystal": {"coordination": 6.7, "bond_A": 2.111, "bader_charge_e": 2.64, "anions": ["4 O on 3 cations at 2.06 Å, -1.29 e", "4 O on 4 cations at 2.18 Å, -1.35 e"]}, "layers_of_cations_from_the_top": {"coordination": [4.9, 6.3, 6.5, 6.5, 6.3, 4.9], "bond_A": [2.044, 2.101, 2.108, 2.108, 2.101, 2.044], "bader_charge_e": [2.58, 2.64, 2.65, 2.64, 2.64, 2.58]}, "spacings_between_them_A": [2.666, 2.659, 2.654, 2.659, 2.666], "their_changes_from_the_crystal's_percent": [1.4, 1.1, 0.9, 1.1, 1.4], "each_face's_anions_and_any_foreign_ones_inside": {"top": ["2 O on 2 cations at 2.01 Å, -1.27 e", "1 O on 3 cations at 2.04 Å, -1.27 e", "1 O on 4 cations at 2.22 Å, -1.36 e"], "bottom": ["2 O on 2 cations at 2.01 Å, -1.27 e", "1 O on 3 cations at 2.04 Å, -1.27 e", "1 O on 4 cations at 2.22 Å, -1.36 e"]}, "cell_A": [[5.01, 0.0, 0.0], [0.0, 5.105, 0.0], [0.0, 0.0, 29.4]], "fractional_positions": {"O": "0.4011 0.7127 0.7615; 0.9452 0.2031 0.7518; 0.8862 0.7130 0.7027; 0.4863 0.2561 0.6908; 0.4109 0.7649 0.6732; 0.0207 0.3093 0.6580; 0.9431 0.8066 0.6137; 0.5679 0.2523 0.5968; 0.4750 0.7428 0.5845; 0.1010 0.1901 0.5663; 0.0202 0.6895 0.5241; 0.6490 0.2452 0.5055; 0.5537 0.7552 0.4945; 0.1825 0.3109 0.4759; 0.1017 0.8103 0.4337; 0.7278 0.2576 0.4155; 0.6348 0.7481 0.4032; 0.2597 0.1938 0.3863; 0.1819 0.6911 0.3420; 0.7918 0.2355 0.3268; 0.7163 0.7443 0.3092; 0.3166 0.2875 0.2973; 0.2575 0.7973 0.2482; 0.8016 0.2878 0.2385", "Hf": "0.6434 0.9620 0.7304; 0.1772 0.4713 0.7222; 0.7010 0.5407 0.6421; 0.2576 0.0419 0.6291; 0.7784 0.9579 0.5520; 0.3421 0.4591 0.5382; 0.8606 0.5413 0.4618; 0.4243 0.0425 0.4480; 0.9451 0.9585 0.3709; 0.5018 0.4597 0.3579; 0.0255 0.5291 0.2778; 0.5593 0.0384 0.2696"}}, "run_times": ["a crystal's r²SCAN+rVV10 relaxation in VASP, with steps from PET-MAD, 4 runs (12 to 24 atoms): 288 to 482 s each on 16 vCPUs (AMD EPYC).", "a search of the faces with the learned potential PET-MAD, 2 runs (36 atoms): 106 to 221 s each on 16 vCPUs (AMD EPYC).", "a film's r²SCAN+rVV10 relaxation in VASP, with steps from PET-MAD (36 atoms): 567 s on 16 vCPUs (AMD EPYC).", "relaxations with the learned potential PET-MAD (36 atoms): 39 s on 8 vCPUs (AMD EPYC).", "a film's single points in VASP, in r²SCAN+rVV10, r²SCAN, PBEsol and the LDA, with Bader's charges by critic2 (36 atoms): 627 s on 16 vCPUs (AMD EPYC).", "a film's one-shot HSE06 single point in VASP, after one in r²SCAN+rVV10 (36 atoms): 370 s on 16 vCPUs (AMD EPYC).", "a film's HSE06 single point in VASP, after one in r²SCAN+rVV10 (36 atoms): 1,542 s on 32 vCPUs (Intel Xeon).", "a crystal's single points in VASP, in r²SCAN+rVV10, r²SCAN, PBEsol and the LDA, with Bader's charges by critic2, 2 runs (12 atoms): 143 to 188 s each on 8 vCPUs (AMD EPYC).", "a crystal's one-shot HSE06 single point in VASP, after one in r²SCAN+rVV10, 3 runs (12 atoms): 97 to 137 s each on 8 vCPUs (AMD EPYC).", "a crystal's HSE06 single point in VASP, after one in r²SCAN+rVV10, 2 runs (12 atoms): 349 to 495 s each on 16 vCPUs (AMD EPYC, Intel Xeon).", "a crystal's single points in VASP, in r²SCAN+rVV10, r²SCAN, PBEsol and the LDA, with Bader's charges by critic2 (12 atoms): 176 s on 16 vCPUs (AMD EPYC).", "a crystal's HSE06 single point in VASP, after one in r²SCAN+rVV10 (12 atoms): 583 s on 32 vCPUs (AMD EPYC).", "a crystal's r²SCAN+rVV10 relaxation in VASP, with steps from PET-MAD, 6 runs (12 atoms): 264 to 519 s each on 8 vCPUs (AMD EPYC)."]}